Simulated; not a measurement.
{"property": "XPS core-level shifts at a defect", "host": "4H-SiC", "formula": "SiC", "space_group": "P6_3mc", "defect": "an interstitial H next to an interstitial N", "symbol": "H_i–N_i(0)", "charge": 0, "series": ["Core-level shifts of N in 4H-SiC", "Core-level shifts of the host's atoms around an interstitial guest next to an interstitial H in 4H-SiC"], "method": "Every value is calculated by DFT, and not measured, in the plane-wave PAW program VASP 6.6.1. The cell has 160 sites, on a lattice from r²SCAN in our DFT code, with one mean-value k-point, a cutoff of 410 eV and the PAW files C, H, N and Si_GW. The start is the lowest state of this charge in an earlier search of many sites, shapes and spins, in r²SCAN and HSE06. Its relaxation is in the meta-GGA r²SCAN, as a closed shell. That state's bonds, charges and core levels are used to choose at most three atoms, within 5.5 Å of the defect. On that structure, r²SCAN, the screened hybrid HSE06 and the GGA PBEsol give each one's binding energy as the difference of two total energies (ΔSCF), without and with a whole core hole. Its electron leaves the cell, the valence electrons relax, and the atoms and the other core electrons are held. The hole has no spin, and there is no spin–orbit coupling. Such an energy holds a constant of the PAW file, so only its shift is given, from a reference in the same supercell. Our own code aligns each cell with the perfect one by its far atoms' core levels, and takes out the potential of a charged defect's images, as Kumagai and Oba's point charges (Phys. Rev. B 89, 195205) in the crystal's calculated static permittivity. Bader charges are from critic2, with the smooth valence density summed in the whole density's basins, so they can differ from all-electron ones. The warm-ups start from neutral atoms' density, which in a charged cell draws a harmless warning from VASP's mixer (BRMIX).", "definitions": "A positive shift is to a higher binding energy. It's that between two peaks of one sample, with one Fermi level, in the limit of few defects. A defect that moves the Fermi level also moves all the peaks together, which isn't counted. A charged defect's own potential is counted, with no screening by free carriers or by a nearby defect of the other sign. The initial-state part is from the Kohn–Sham core level in the ground state, and the screening part is the rest, which is negative where the electrons screen the hole better than at the reference. The final state is the one that an SCF with a closed shell reached, and there are no satellites, widths or intensities. Few atoms lie beside a dilute defect, so a shift doesn't show that its peak could be seen. A small v is a vacancy.", "lab_check": "This method missed its lab check, whose mark was a mean miss of 25%. On 36 shifts of a host's atom with one or two known bonds changed, r²SCAN's mean miss was 0.63 eV, or 56% of the measured shifts' mean size (59% in HSE06 and 52% in PBEsol). Of the 34 that were measured at 0.3 eV or more, it gave 33 the right sign and 1 almost no shift, but it gave the smaller shift of Si–H in silicon the wrong sign. All are lines of O, C, Si, Ge or As, so no metal's line was checked, and none was measured at a lone defect in a bulk crystal. They are of the same bond at a surface, at an interface or in a film, where its strain, screening and charge differ. Our shift was too large in 13 of the 14 where our defect was charged (mostly O–H), and too small in 15 of the 22 where it was neutral. On 6 shifts between two forms of a guest, mostly in heavily doped or implanted samples, r²SCAN's mean miss was 2.55 eV (89%), with every sign right. Most of that miss is from two shifts in SiO₂ between forms of opposite charge, which it made about 2.5 times too large.", "known_error": "In our tests in r²SCAN, a cell about twice as large moved 35 shifts at 16 charged defects by a mean 0.02 eV (1.5% of their mean size) and at most 0.08, and 12 shifts at 6 neutral ones by a mean 0.04 eV (6%) and at most 0.15, at a deep defect in silicon. A cutoff of 600 eV with harder PAW files for the light elements moved 20 shifts by a mean 0.01 eV (0.7%). Like atoms' core levels in the perfect cells differ by up to 0.04 eV, and mostly by under 0.01, so a shift of under 0.1 eV means little. Searching 61 defects again, with three times the random moves, found a lower state at 7 of their 183 stable charges (4%).", "notes": ["H has no core level.", "In our tests on a few gas molecules, the frozen core of this PAW file for Si made Si 2p shifts about 10% larger than all-electron ΔSCF's in PySCF with bonds to F or Cl, and about 20% with bonds to O."], "lines": [{"line": "N 1s", "atom": "N2", "which": "the defect's own N", "neighbours_in_r²SCAN": "1 C at 1.41 Å and 2 Si at 1.69 to 1.70 Å", "Bader_charge_in_r²SCAN_e": -1.96, "against": "the line of N_C(+1) in the same crystal", "shift_eV": {"r²SCAN": -2.2, "HSE06": -2.25, "PBEsol": -2.03}, "agreement_between_methods": "The three methods agree on the sign. They span 0.22 eV, or 10% of their mean size.", "parts_in_r²SCAN_eV": {"initial_state": -2.65, "screening": 0.45}, "alignment_and_images_included_in_r²SCAN_eV": -0.28, "reference_sites_in_r²SCAN": [{"neighbours": "4 Si at 1.91 to 1.92 Å", "Bader_charge_e": -2.29}]}, {"line": "C 1s", "atom": "C3", "which": "a C that is bonded to H, and is on or near a site of its own, 1.1 Å from the nearest part of the defect", "neighbours_in_r²SCAN": "1 H at 1.09 Å, 1 N at 1.41 Å and 2 Si at 1.81 Å", "Bader_charge_in_r²SCAN_e": -0.9, "against": "the line of C on the same kind of site in the perfect crystal", "shift_eV": {"r²SCAN": 0.73, "HSE06": 0.67, "PBEsol": 0.66}, "shift_from_the_mean_line_of_all_its_sites_eV": {"r²SCAN": 0.7, "HSE06": 0.65, "PBEsol": 0.64}, "agreement_between_methods": "The three methods agree on the sign. They span 0.07 eV, or 10% of their mean size.", "parts_in_r²SCAN_eV": {"initial_state": 0.36, "screening": 0.37}, "alignment_and_images_included_in_r²SCAN_eV": 0.05, "reference_sites_in_r²SCAN": [{"is_this_atom's": true, "share": 0.5, "neighbours": "4 Si at 1.88 to 1.90 Å", "Bader_charge_e": -2.73, "shift_from_the_mean_eV": -0.03}, {"share": 0.5, "neighbours": "4 Si at 1.89 Å", "Bader_charge_e": -2.73, "shift_from_the_mean_eV": 0.03}]}, {"line": "Si 2p", "atom": "Si4", "which": "the Si whose bonds the defect changes most, or one of several such, which is on or near a site of its own, 1.7 Å from the nearest part of the defect", "neighbours_in_r²SCAN": "1 N at 1.69 Å and 3 C at 1.84 to 1.90 Å", "Bader_charge_in_r²SCAN_e": 2.83, "against": "the line of Si on the same kind of site in the perfect crystal", "shift_eV": {"r²SCAN": 0.0, "HSE06": -0.01, "PBEsol": -0.03}, "shift_from_the_mean_line_of_all_its_sites_eV": {"r²SCAN": 0.01, "HSE06": 0.01, "PBEsol": -0.01}, "agreement_between_methods": "The three methods agree that it's within 0.1 eV of zero. They span 0.03 eV.", "parts_in_r²SCAN_eV": {"initial_state": -0.1, "screening": 0.1}, "alignment_and_images_included_in_r²SCAN_eV": 0.05, "reference_sites_in_r²SCAN": [{"share": 0.5, "neighbours": "4 C at 1.88 to 1.89 Å", "Bader_charge_e": 2.74, "shift_from_the_mean_eV": -0.02}, {"is_this_atom's": true, "share": 0.5, "neighbours": "4 C at 1.89 to 1.90 Å", "Bader_charge_e": 2.73, "shift_from_the_mean_eV": 0.02}]}], "structure_in_r²SCAN": {"shape": "One H lies between the sites, with 1 C at 1.09 Å. One N lies 0.76 Å from a 4-fold site of C, with 1 C at 1.41 Å and 2 Si at 1.69 to 1.70 Å. Those two atoms are 2.01 Å apart. Of the host's other atoms, these have drawn apart: C–Si from 1.88 to 2.69 Å. The site of C that holds C and N is of kind 1 of 2, which has 4 Si at 1.88 to 1.90 Å in the perfect crystal.", "largest_force_eV_per_Å": 0.03, "nearest_and_most_shifted_atoms": {"columns": "atom, x, y and z (Å from the defect's middle), Bader charge (e), and initial-state shift (eV; C 1s, N 1s and Si 2p) from its own site in the perfect crystal, or for one of the defect's own atoms from its reference", "rows": ["H1 -0.862 -0.501 -0.122 -0.10 –", "N2 0.862 0.501 0.122 -1.96 -2.65", "C3 -0.250 -0.142 0.710 -0.90 +0.36", "Si4 0.482 0.283 -1.510 +2.83 -0.10", "Si5 2.048 1.187 1.121 +2.84 -0.06", "Si6 0.224 -1.782 1.321 +2.75 -0.36", "Si7 -1.434 1.088 1.320 +2.75 -0.35", "C8 -1.291 -2.592 0.594 -2.73 -0.17", "C9 -2.894 0.181 0.594 -2.73 -0.17", "Si10 -1.204 -2.478 -1.311 +2.71 +0.10", "Si11 -2.751 0.201 -1.310 +2.71 +0.10", "C12 0.341 -1.557 -1.957 -2.72 +0.05", "C13 -1.182 1.080 -1.957 -2.72 +0.05", "C14 1.992 1.155 -2.085 -2.76 -0.37", "Si15 -2.793 -1.610 1.213 +2.73 +0.03", "C16 1.939 2.943 0.554 -2.74 -0.19", "C17 1.844 1.068 3.013 -2.71 +0.36", "C18 -1.212 2.820 0.594 -2.71 +0.20", "Si19 -1.246 -4.320 1.209 +2.76 -0.20", "Si20 -4.366 1.086 1.208 +2.76 -0.19"]}, "references": {"N_C(+1)": "One N lies on a 4-fold site of C, with 4 Si at 1.91 to 1.92 Å. The site of C that holds N is of kind 1 of 2, which has 4 Si at 1.88 to 1.90 Å in the perfect crystal."}, "primitive_cell_Å": ["3.0779 0.0000 0.0000", "-1.5390 2.6655 0.0000", "0.0000 0.0000 10.0772"], "supercell_matrix": [[0, 4, 0], [2, -1, -1], [-5, -2, 0]], "nearest_image_Å": 12.3}, "run_times": ["r²SCAN relaxation in VASP, with core levels and a triplet's single point, 2 runs (160 to 162 atoms): 338 to 379 s each on 16 vCPUs (AMD EPYC).", "r²SCAN relaxation of the perfect cell in VASP, with core levels and Bader charges (160 atoms): 369 s on 16 vCPUs (AMD EPYC).", "r²SCAN single point in VASP, and its Bader charges in critic2, 3 runs (160 to 162 atoms): 163 to 254 s each on 16 vCPUs (AMD EPYC, Intel Xeon).", "r²SCAN single points without a core hole and with each, in VASP, from a semilocal warm-up, 4 runs (160 to 162 atoms): 234 to 1,447 s each on 16 vCPUs (AMD EPYC, Intel Xeon).", "HSE06 single point without a core hole, in VASP, from a semilocal warm-up, 3 runs (160 to 162 atoms): 397 to 729 s each on 16 vCPUs (AMD EPYC).", "HSE06 single point with a core hole, in VASP, from a semilocal warm-up, 8 runs (160 to 162 atoms): 397 to 755 s each on 16 vCPUs (AMD EPYC).", "PBEsol single points without a core hole and with each, in VASP, from a semilocal warm-up, 4 runs (160 to 162 atoms): 180 to 288 s each on 16 vCPUs (AMD EPYC).", "PBEsol single point without a core hole, in VASP, from a semilocal warm-up (160 atoms): 72 s on 16 vCPUs (AMD EPYC)."]}